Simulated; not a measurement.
{"formula": "Ce8Gd2O19", "space_group": "P-4m2", "property": "magnetic ground state among collinear orders", "method": {"name": "r²SCAN", "program": "dft", "known_error": "On compounds whose moments are Gd's in our tests, it told rightly whether a magnet has a net moment or is an antiferromagnet in 74 of 88, and gave a net moment to 14 of the 68 antiferromagnets. Its competing phases and elements may have used any of our builds. Put on one zero, their energies agreed within 0.13 meV per atom in nine of ten, but about one magnetic run in fifty ended in another state."}, "notes": ["The moments are spins alone, and a site's is that within a sphere whose radius is about 0.4 of its atom's shortest bond.", "The gap in r²SCAN is typically 20 to 30% too narrow, by our tests."], "caution": "Some of these results are doubtful; see the notes after them.", "values": {"magnetic_order": "antiferromagnetic", "kind_of_order_is_decided_in_this_method": true, "net_moment_μB_per_formula_unit": 0.0, "site_moments_μB": {"Gd": [6.81, -6.81]}, "list_of_orders": [{"order": "the ground state's order (spins opposed in all of the Gd–Gd pairs at 3.85 Å, half at 4.08 Å and half at 24.34 Å)", "energy_meV_per_magnetic_atom": -1.7}, {"order": "spins opposed in half of the Gd–Gd pairs at 3.85 Å, half at 4.08 Å and half at 24.34 Å", "energy_meV_per_magnetic_atom": -1.2}, {"order": "spins opposed in none of the Gd–Gd pairs at 3.85 Å, all at 4.08 Å and all at 24.34 Å", "energy_meV_per_magnetic_atom": -0.3}, {"order": "spins opposed in none of the Gd–Gd pairs at 3.85 Å, all at 4.08 Å and none at 24.34 Å", "energy_meV_per_magnetic_atom": -0.3}, {"order": "parallel spins", "energy_meV_per_magnetic_atom": 0}]}, "structure": {"cell": {"a": 3.846, "c": 27.22}, "sites": [["Ce", "2g", 0, 0.5, 0.0499], ["Ce", "2g", 0, 0.5, 0.2497], ["Ce", "2g", 0, 0.5, 0.6502], ["Ce", "2g", 0, 0.5, 0.8502], ["Gd", "2g", 0, 0.5, 0.4443], ["O", "1a", 0, 0, 0], ["O", "1b", 0.5, 0.5, 0], ["O", "1c", 0.5, 0.5, 0.5], ["O", "2e", 0, 0, 0.1004], ["O", "2e", 0, 0, 0.2011], ["O", "2e", 0, 0, 0.3026], ["O", "2e", 0, 0, 0.4062], ["O", "2f", 0.5, 0.5, 0.0994], ["O", "2f", 0.5, 0.5, 0.1984], ["O", "2f", 0.5, 0.5, 0.2969], ["O", "2f", 0.5, 0.5, 0.3946]], "relaxed_in": "r²SCAN", "starting_structure": "a calculated one from the Materials Project"}, "ground_state": {"method": "r²SCAN", "program": "dft", "energy_above_hull_meV_per_atom": 30}, "notes_on_the_results": {"notes": ["By their coarse meshes of k-points, the list's energies can be several meV off.", "Spins are opposed in all of the Gd–Gd pairs at 3.85 Å and in half at 4.08 Å. The spins form alternating (110) layers, 2.7 Å apart.", "This is the lowest state found from seven collinear starts. The list's distances and energies, per Gd, are from rougher runs with fewer k-points, on the structure relaxed from parallel spins. With the full k-points, and relaxed only where that promised a gain, this state lies 1.7 meV per Gd below parallel spins. Relaxing this order promised next to no gain, so its structure is the one to which the parallel start relaxed. The list leaves out further states, from 0.0 up."]}}